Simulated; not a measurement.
{"formula": "La2Br5", "space_group": "P2_1/m", "property": "effective masses", "method": {"name": "r²SCAN+rVV10 without spin–orbit coupling or phonons, as the bare bands' conductivity masses, averaged over each edge's carriers at 300 K", "program": "The DFT code and BoltzTraP2 26.3.1", "known_error": "We have no test on magnets or on bands as narrow as its electrons' and holes', whose masses depend strongly on the functional, and whose real carriers often hop as small polarons."}, "notes": ["A carrier's mass is the harmonic mean over directions.", "The distance to the next band is the least at one k-point, among the states within 0.1 eV of the edge.", "The moments are held in their order, which a real crystal may have lost at 300 K. Another order, even of nearly the same energy, can halve or double a heavy mass.", "Values are capped at 50 mₑ. A heavier mass is only rough, and the interpolation's noise can make it far too light.", "The remaining notes are on the crystal's structure and ground state.", "r²SCAN+rVV10 can choose the wrong magnetic order, or give one to a crystal that really has none."], "caution": "The crystal's structure or ground state is in some doubt; see the notes after the results.", "structure": {"cell": {"a": 7.822, "b": 4.267, "c": 13.434, "beta": 91.58}, "sites": [["La", "2e", 0.0703, 0.25, 0.3373], ["La", "2e", 0.5731, 0.25, 0.8404], ["Br", "2e", 0.1518, 0.25, 0.5685], ["Br", "2e", 0.3073, 0.25, 0.0104], ["Br", "2e", 0.6526, 0.25, 0.6194], ["Br", "2e", 0.6747, 0.25, 0.2308], ["Br", "2e", 0.9573, 0.25, 0.825]], "relaxed_in": "r²SCAN+rVV10", "starting_structure": "a measured one from the Crystallography Open Database"}, "values": {"electron_mass_mₑ": 3.2, "electron_masses_by_direction_mₑ": {"along b": 1.3, "at 4° from [10−1]": 6.2, "at 26° from [101]": 34}, "electron_density_of_states_mass_mₑ": 3.5, "effective_density_of_conduction_states_at_300_K_per_cm3": 1.6e+20, "distance_to_the_next_conduction_band_of_its_spin_eV": 0.01, "hole_mass_mₑ": 13, "hole_masses_by_direction_mₑ": {"along b": 7.4, "along [10−1]": 10, "at 29° from [101]": "over 50"}, "hole_density_of_states_mass_mₑ": 10, "effective_density_of_valence_states_at_300_K_per_cm3": 8e+20, "distance_to_the_next_valence_band_of_its_spin_eV": 0.0}, "ground_state": {"method": "r²SCAN+rVV10", "program": "dft", "energy_above_hull_meV_per_atom": 0, "magnetic_order": "antiferromagnetic", "kind_of_order_is_decided_in_this_method": false}, "notes_on_the_results": {"notes": ["Holes: 7.37 mₑ along b, 10.2 along [10−1] and 590 at 29° from [101], with a harmonic mean of 12.8. Their density-of-states mass, with all bands and valleys, is 10.0 mₑ. At the edge's own wavevector, the next band of its spin lies 0.08 eV lower. Among the states within 0.1 eV of the edge, that vertical distance falls to zero.", "The magnetic cell is twice as large as the crystal's primitive cell. That folds the bands, so the next band can be the same one, brought from another wavevector.", "The remaining notes are on the crystal's structure and ground state.", "The magnetic order is undecided, since the lowest states are too close to rank with confidence.", "The gap depends on the order: in r²SCAN+rVV10 and on the same k-points, another state, with a net moment of 1.0 μB per formula unit, has a gap that is 0.21 eV narrower.", "Where a spin is spread over several atoms, as here, the gap in r²SCAN+rVV10 was typically about half of HSE06's in our tests."]}, "run_times": {"this_property": ["r²SCAN+rVV10 single point with band energies, 6 runs (28 atoms, 48 k-points, spin-polarised): from 22 s (bands at 2 k-points) to 3.9 min (bands at 320 k-points) on 16 vCPUs (AMD EPYC), summing to 12 min.", "BoltzTraP2, band interpolation and Boltzmann transport (28 atoms, 12 bands, 338 irreducible k-points): 4 s on 4 vCPUs (AMD EPYC).", "Together these used 3.3 vCPU-hours."]}}